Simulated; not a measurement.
{"formula": "Ca3LaSn12", "space_group": "P4/mmm", "property": "Mössbauer parameters", "of": {"nucleus": "119Sn"}, "method": {"name": "r²SCAN", "program": "dft", "known_error": "In our tests its isomer shifts missed 27 measured ones by 0.12 mm/s on average, and its splittings were typically a quarter off, and too large for tin(II)."}, "notes": ["The parameters are for atoms at rest. Velocities are for the γ ray of 23.87 keV. The splitting has the sign of eQVzz, for the excited level's tabulated quadrupole moment Q of −132 mb (Stone, IAEA, INDC(NDS)-0833, 2021). A site's number counts its element's sites in the structure's order.", "The isomer shift is against CaSnO₃ or SnO₂, from the density at the nucleus by a straight line that is fitted to the measured shifts of 27 sites. How well it ranks similar crystals hasn't been tested.", "Spin–orbit coupling is left out, which can move the gradients at and beside Sn. In our tests it moved some heavy elements' by next to nothing, and Bi's in Bi₂Se₃ by over half.", "The remaining notes are on the crystal's structure and ground state.", "r²SCAN puts grey tin, the reference for Sn, about 0.1 eV per atom too far below white tin, the metal (against the real difference in Mehl et al., arXiv:2010.07168). So a metal's formation energy can be about 0.1 eV too high for each Sn atom, as our fit to measured intermetallics also finds, with a wide scatter. That changes its energy above the hull only where elemental Sn is a competing phase."], "values": {"sites": {"Sn1": {"isomer_shift_mm_per_s": 2.58, "quadrupole_splitting_mm_per_s": -1.05, "Vzz_1e21_V_per_m2": 12.7, "asymmetry": 0, "Vzz_axis": "along c"}, "Sn2": {"isomer_shift_mm_per_s": 2.49, "quadrupole_splitting_mm_per_s": -1.68, "Vzz_1e21_V_per_m2": 20.2, "asymmetry": 0, "Vzz_axis": "along c"}, "Sn3": {"isomer_shift_mm_per_s": 2.57, "quadrupole_splitting_mm_per_s": -0.99, "Vzz_1e21_V_per_m2": 11.9, "asymmetry": 0, "Vzz_axis": "along c"}, "Sn4": {"isomer_shift_mm_per_s": 2.59, "quadrupole_splitting_mm_per_s": -1.11, "Vzz_1e21_V_per_m2": 13.4, "asymmetry": 0.02, "Vzz_axis": "at right angles to c"}, "Sn5": {"isomer_shift_mm_per_s": 2.52, "quadrupole_splitting_mm_per_s": -1.25, "Vzz_1e21_V_per_m2": 15.1, "asymmetry": 0.03, "Vzz_axis": "at right angles to c"}}, "mean_isomer_shift_mm_per_s": 2.56}, "structure": {"cell": {"a": 4.76, "c": 18.961}, "sites": [["Ca", "1a", 0, 0, 0], ["Ca", "2g", 0, 0, 0.249], ["La", "1b", 0, 0, 0.5], ["Sn", "1c", 0.5, 0.5, 0], ["Sn", "1d", 0.5, 0.5, 0.5], ["Sn", "2h", 0.5, 0.5, 0.2476], ["Sn", "4i", 0, 0.5, 0.1241], ["Sn", "4i", 0, 0.5, 0.3711]], "relaxed_in": "r²SCAN", "starting_structure": "a calculated one from the Alexandria database"}, "ground_state": {"method": "r²SCAN", "program": "dft", "energy_above_hull_meV_per_atom": 41, "magnetic_order": "none"}, "notes_on_the_results": {"notes": ["By Löwdin's projections, Sn2's valence shell holds 1.52 s and 2.49 p electrons, of which the p orbital along the axis of Vzz holds 0.70 electrons, and the two across it 0.90 each on average; Sn4's valence shell holds 1.58 s and 2.55 p electrons, of which the p orbital along the axis of Vzz holds 0.72 electrons, and the two across it 0.91 each on average; Sn5's valence shell holds 1.55 s and 2.52 p electrons, of which the p orbital along the axis of Vzz holds 0.72 electrons, and the two across it 0.90 each on average. These counts move charge from anions to cations, so they compare only between sites with like neighbours, and to about 0.03 electron. In our tests such counts followed large changes of a gradient, but not always those of about 10%. In a few test crystals an s electron was worth about +3.6 mm/s of shift, and a p electron −0.4."]}, "run_times": {"this_property": ["r²SCAN single point with electric field gradients, 2 runs (16 atoms): 12 s (256 k-points) and 17 s (484 k-points) on 16 vCPUs (AMD EPYC).", "r²SCAN single point (16 atoms, 512 k-points): 30 s on 16 vCPUs (AMD EPYC).", "Together these used 16 vCPU-minutes."]}}